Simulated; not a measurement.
{"series": "on hydroxylated monoclinic ZrO₂(-111), with 4.5 bridging OH per nm²: MCl₄ binds at O–H and loses Cl as HCl", "what_changes": "the central atom M", "about": "These values are gathered from the members' own records, and the series may have further members that aren't given here. A pair of members is compared in the methods that have both. The methods disagree on it if two put it in opposite orders, each by more than any stated margin, and it's otherwise too close to tell if one is within that margin. Signs are counted likewise. A percentage is null where the mean size is within the margin. Agreement between methods doesn't show that they're right.", "quantities": [{"quantity": "the barrier from the lowest earlier minimum on the surface to the saddle, in eV", "methods_and_checks": ["Plane-wave PAW DFT on slabs in the DFT code, with no zero-point terms. A learned potential proposed the structures, r²SCAN+rVV10 converged them, and any other method is a single point on those. This sort of step missed our check against measurements. Against 4 measured apparent activation energies, of silanes with silica's OH and of water with Al–CH₃, with zero-point terms added, r²SCAN+rVV10 was off by 0.27 eV on average (31% of their mean size), and too low in 2. On the same structures the error was 0.26 eV (30%) in HSE06-D3(BJ), 0.28 eV (33%) in rev-vdW-DF2, 0.48 eV (56%) in RPBE. Of 5 differences over 0.3 eV between those cases, r²SCAN+rVV10 had the right sign in 3, and was off by 0.45 eV (55%) on average. One reference was measured in supercritical CO₂, and one is our slope through two measured rates. No barrier of a metal precursor, or on a nitride, was checked. As a rough test of energies, one molecule's ligand exchanges in r²SCAN+rVV10 released this share of a whole cycle's measured heat, which includes the film's condensation: 72% for Al₂O₃. RPBE has no dispersion term, so can put a state that dispersion binds, as it does a large adsorbed molecule, far too high. The methods' agreement is therefore also counted without it."], "members": [{"member": "Hf", "r²SCAN+rVV10": 1.18, "HSE06-D3(BJ)": 1.23, "rev-vdW-DF2": 1.09, "RPBE": 1.24, "ωB97M-V": 1.3}, {"member": "Si", "note": "Only a part of the step has a saddle."}, {"member": "Ti", "r²SCAN+rVV10": 0.84, "HSE06-D3(BJ)": 0.83, "rev-vdW-DF2": 0.71, "RPBE": 0.46, "ωB97M-V": 1.01}], "agreement": {"margin": 0.03, "all methods but RPBE": {"on_each_member's_sign": {"agree": 2, "disagree": 0}, "on_each_pair's_order": {"agree": 1, "disagree": 0}}, "all methods": {"on_each_member's_sign": {"agree": 2, "disagree": 0}, "on_each_pair's_order": {"agree": 1, "disagree": 0}}, "HSE06-D3(BJ) against r²SCAN+rVV10": {"on_each_member's_sign": {"agree": 2, "disagree": 0}, "on_each_pair's_order": {"agree": 1, "disagree": 0}, "mean_difference": 0.02, "mean_absolute_difference_as_percent_of_the_mean_size": 3.0, "mean_absolute_difference_in_changes_between_members_as_percent_of_their_mean_size": 17.6}, "rev-vdW-DF2 against r²SCAN+rVV10": {"on_each_member's_sign": {"agree": 2, "disagree": 0}, "on_each_pair's_order": {"agree": 1, "disagree": 0}, "mean_difference": -0.11, "mean_absolute_difference_as_percent_of_the_mean_size": 10.9, "mean_absolute_difference_in_changes_between_members_as_percent_of_their_mean_size": 11.8}, "ωB97M-V against r²SCAN+rVV10": {"on_each_member's_sign": {"agree": 2, "disagree": 0}, "on_each_pair's_order": {"agree": 1, "disagree": 0}, "mean_difference": 0.145, "mean_absolute_difference_as_percent_of_the_mean_size": 14.4, "mean_absolute_difference_in_changes_between_members_as_percent_of_their_mean_size": 14.7}, "RPBE against r²SCAN+rVV10": {"on_each_member's_sign": {"agree": 2, "disagree": 0}, "on_each_pair's_order": {"agree": 1, "disagree": 0}, "mean_difference": -0.16, "mean_absolute_difference_as_percent_of_the_mean_size": 21.8, "mean_absolute_difference_in_changes_between_members_as_percent_of_their_mean_size": 129.4}}}, {"quantity": "the largest rise on the whole way from the reactants to the products, any desorption included, in eV", "methods_and_checks": ["Plane-wave PAW DFT on slabs in the DFT code, with no zero-point terms. A learned potential proposed the structures, r²SCAN+rVV10 converged them, and any other method is a single point on those. This sort of step missed our check against measurements. Against 4 measured apparent activation energies, of silanes with silica's OH and of water with Al–CH₃, with zero-point terms added, r²SCAN+rVV10 was off by 0.27 eV on average (31% of their mean size), and too low in 2. On the same structures the error was 0.26 eV (30%) in HSE06-D3(BJ), 0.28 eV (33%) in rev-vdW-DF2, 0.48 eV (56%) in RPBE. Of 5 differences over 0.3 eV between those cases, r²SCAN+rVV10 had the right sign in 3, and was off by 0.45 eV (55%) on average. One reference was measured in supercritical CO₂, and one is our slope through two measured rates. No barrier of a metal precursor, or on a nitride, was checked. As a rough test of energies, one molecule's ligand exchanges in r²SCAN+rVV10 released this share of a whole cycle's measured heat, which includes the film's condensation: 72% for Al₂O₃. RPBE has no dispersion term, so can put a state that dispersion binds, as it does a large adsorbed molecule, far too high. The methods' agreement is therefore also counted without it."], "members": [{"member": "Hf", "r²SCAN+rVV10": 1.5, "HSE06-D3(BJ)": 1.59, "rev-vdW-DF2": 1.32, "RPBE": 1.24, "ωB97M-V": 1.53}, {"member": "Si", "note": "Its own record lists a doubt. ", "r²SCAN+rVV10": 0.77, "HSE06-D3(BJ)": 0.97, "rev-vdW-DF2": 0.58, "RPBE": 0.13, "ωB97M-V": 0.78}, {"member": "Ti", "r²SCAN+rVV10": 0.93, "HSE06-D3(BJ)": 0.9, "rev-vdW-DF2": 0.75, "RPBE": 0.46, "ωB97M-V": 1.01}], "agreement": {"margin": 0.03, "all methods but RPBE": {"on_each_member's_sign": {"agree": 3, "disagree": 0}, "on_each_pair's_order": {"agree": 2, "disagree": 1}}, "all methods": {"on_each_member's_sign": {"agree": 3, "disagree": 0}, "on_each_pair's_order": {"agree": 2, "disagree": 1}}, "HSE06-D3(BJ) against r²SCAN+rVV10": {"on_each_member's_sign": {"agree": 3, "disagree": 0}, "on_each_pair's_order": {"agree": 2, "disagree": 1}, "mean_difference": 0.0867, "mean_absolute_difference_as_percent_of_the_mean_size": 10.0, "mean_absolute_difference_in_changes_between_members_as_percent_of_their_mean_size": 31.5}, "rev-vdW-DF2 against r²SCAN+rVV10": {"on_each_member's_sign": {"agree": 3, "disagree": 0}, "on_each_pair's_order": {"agree": 3, "disagree": 0}, "mean_difference": -0.183, "mean_absolute_difference_as_percent_of_the_mean_size": 17.2, "mean_absolute_difference_in_changes_between_members_as_percent_of_their_mean_size": 1.4}, "ωB97M-V against r²SCAN+rVV10": {"on_each_member's_sign": {"agree": 3, "disagree": 0}, "on_each_pair's_order": {"agree": 3, "disagree": 0}, "mean_difference": 0.04, "mean_absolute_difference_as_percent_of_the_mean_size": 3.8, "mean_absolute_difference_in_changes_between_members_as_percent_of_their_mean_size": 9.6}, "RPBE against r²SCAN+rVV10": {"on_each_member's_sign": {"agree": 3, "disagree": 0}, "on_each_pair's_order": {"agree": 3, "disagree": 0}, "mean_difference": -0.457, "mean_absolute_difference_as_percent_of_the_mean_size": 42.8, "mean_absolute_difference_in_changes_between_members_as_percent_of_their_mean_size": 52.1}}}, {"quantity": "the saddle's energy from the gas, in eV", "methods_and_checks": ["Plane-wave PAW DFT on slabs in the DFT code, with no zero-point terms. A learned potential proposed the structures, r²SCAN+rVV10 converged them, and any other method is a single point on those. This sort of step missed our check against measurements. Against 4 measured apparent activation energies, of silanes with silica's OH and of water with Al–CH₃, with zero-point terms added, r²SCAN+rVV10 was off by 0.27 eV on average (31% of their mean size), and too low in 2. On the same structures the error was 0.26 eV (30%) in HSE06-D3(BJ), 0.28 eV (33%) in rev-vdW-DF2, 0.48 eV (56%) in RPBE. Of 5 differences over 0.3 eV between those cases, r²SCAN+rVV10 had the right sign in 3, and was off by 0.45 eV (55%) on average. One reference was measured in supercritical CO₂, and one is our slope through two measured rates. No barrier of a metal precursor, or on a nitride, was checked. As a rough test of energies, one molecule's ligand exchanges in r²SCAN+rVV10 released this share of a whole cycle's measured heat, which includes the film's condensation: 72% for Al₂O₃. RPBE has no dispersion term, so can put a state that dispersion binds, as it does a large adsorbed molecule, far too high. The methods' agreement is therefore also counted without it."], "members": [{"member": "Hf", "r²SCAN+rVV10": -2.29, "HSE06-D3(BJ)": -2.65, "rev-vdW-DF2": -1.84, "RPBE": -0.07, "ωB97M-V": -2.4}, {"member": "Si", "note": "Only a part of the step has a saddle."}, {"member": "Ti", "r²SCAN+rVV10": -2.03, "HSE06-D3(BJ)": -2.49, "rev-vdW-DF2": -1.66, "RPBE": -0.29, "ωB97M-V": -2.02}], "agreement": {"margin": 0.03, "all methods but RPBE": {"on_each_member's_sign": {"agree": 2, "disagree": 0}, "on_each_pair's_order": {"agree": 1, "disagree": 0}}, "all methods": {"on_each_member's_sign": {"agree": 2, "disagree": 0}, "on_each_pair's_order": {"agree": 0, "disagree": 1}}, "HSE06-D3(BJ) against r²SCAN+rVV10": {"on_each_member's_sign": {"agree": 2, "disagree": 0}, "on_each_pair's_order": {"agree": 1, "disagree": 0}, "mean_difference": -0.41, "mean_absolute_difference_as_percent_of_the_mean_size": 19.0, "mean_absolute_difference_in_changes_between_members_as_percent_of_their_mean_size": 38.5}, "rev-vdW-DF2 against r²SCAN+rVV10": {"on_each_member's_sign": {"agree": 2, "disagree": 0}, "on_each_pair's_order": {"agree": 1, "disagree": 0}, "mean_difference": 0.41, "mean_absolute_difference_as_percent_of_the_mean_size": 19.0, "mean_absolute_difference_in_changes_between_members_as_percent_of_their_mean_size": 30.8}, "ωB97M-V against r²SCAN+rVV10": {"on_each_member's_sign": {"agree": 2, "disagree": 0}, "on_each_pair's_order": {"agree": 1, "disagree": 0}, "mean_difference": -0.05, "mean_absolute_difference_as_percent_of_the_mean_size": 2.8, "mean_absolute_difference_in_changes_between_members_as_percent_of_their_mean_size": 46.2}, "RPBE against r²SCAN+rVV10": {"on_each_member's_sign": {"agree": 2, "disagree": 0}, "on_each_pair's_order": {"agree": 0, "disagree": 1}, "mean_difference": 1.98, "mean_absolute_difference_as_percent_of_the_mean_size": 91.7, "mean_absolute_difference_in_changes_between_members_as_percent_of_their_mean_size": 184.6}}}, {"quantity": "the adsorption energy, in eV", "methods_and_checks": ["Plane-wave PAW DFT on slabs in the DFT code, with no zero-point terms. A learned potential proposed the structures, r²SCAN+rVV10 converged them, and any other method is a single point on those. This sort of step missed our check against measurements. Against 4 measured apparent activation energies, of silanes with silica's OH and of water with Al–CH₃, with zero-point terms added, r²SCAN+rVV10 was off by 0.27 eV on average (31% of their mean size), and too low in 2. On the same structures the error was 0.26 eV (30%) in HSE06-D3(BJ), 0.28 eV (33%) in rev-vdW-DF2, 0.48 eV (56%) in RPBE. Of 5 differences over 0.3 eV between those cases, r²SCAN+rVV10 had the right sign in 3, and was off by 0.45 eV (55%) on average. One reference was measured in supercritical CO₂, and one is our slope through two measured rates. No barrier of a metal precursor, or on a nitride, was checked. As a rough test of energies, one molecule's ligand exchanges in r²SCAN+rVV10 released this share of a whole cycle's measured heat, which includes the film's condensation: 72% for Al₂O₃. RPBE has no dispersion term, so can put a state that dispersion binds, as it does a large adsorbed molecule, far too high. The methods' agreement is therefore also counted without it."], "members": [{"member": "Hf", "note": "In its adsorbed state a bond of the surface's own has already changed.", "r²SCAN+rVV10": -3.46, "HSE06-D3(BJ)": -3.88, "rev-vdW-DF2": -2.94, "RPBE": -1.32, "ωB97M-V": -3.7}, {"member": "Si", "note": "Its own record lists a doubt. In its adsorbed state a bond of the surface's own has already changed. ", "r²SCAN+rVV10": -1.91, "HSE06-D3(BJ)": -2.35, "rev-vdW-DF2": -1.57, "RPBE": 0.02, "ωB97M-V": -2.02}, {"member": "Ti", "note": "In its adsorbed state a bond of the surface's own has already changed.", "r²SCAN+rVV10": -2.87, "HSE06-D3(BJ)": -3.32, "rev-vdW-DF2": -2.38, "RPBE": -0.74, "ωB97M-V": -3.03}], "agreement": {"margin": 0.03, "all methods but RPBE": {"on_each_member's_sign": {"agree": 3, "disagree": 0}, "on_each_pair's_order": {"agree": 3, "disagree": 0}}, "all methods": {"on_each_member's_sign": {"agree": 2, "disagree": 0, "too_close_to_tell": 1}, "on_each_pair's_order": {"agree": 3, "disagree": 0}}, "HSE06-D3(BJ) against r²SCAN+rVV10": {"on_each_member's_sign": {"agree": 3, "disagree": 0}, "on_each_pair's_order": {"agree": 3, "disagree": 0}, "mean_difference": -0.437, "mean_absolute_difference_as_percent_of_the_mean_size": 15.9, "mean_absolute_difference_in_changes_between_members_as_percent_of_their_mean_size": 1.9}, "rev-vdW-DF2 against r²SCAN+rVV10": {"on_each_member's_sign": {"agree": 3, "disagree": 0}, "on_each_pair's_order": {"agree": 3, "disagree": 0}, "mean_difference": 0.45, "mean_absolute_difference_as_percent_of_the_mean_size": 16.4, "mean_absolute_difference_in_changes_between_members_as_percent_of_their_mean_size": 11.6}, "ωB97M-V against r²SCAN+rVV10": {"on_each_member's_sign": {"agree": 3, "disagree": 0}, "on_each_pair's_order": {"agree": 3, "disagree": 0}, "mean_difference": -0.17, "mean_absolute_difference_as_percent_of_the_mean_size": 6.2, "mean_absolute_difference_in_changes_between_members_as_percent_of_their_mean_size": 8.4}, "RPBE against r²SCAN+rVV10": {"on_each_member's_sign": {"agree": 2, "disagree": 0, "too_close_to_tell": 1}, "on_each_pair's_order": {"agree": 3, "disagree": 0}, "mean_difference": 2.07, "mean_absolute_difference_as_percent_of_the_mean_size": 75.2, "mean_absolute_difference_in_changes_between_members_as_percent_of_their_mean_size": 13.5}}}, {"quantity": "the reaction energy, in eV", "methods_and_checks": ["Plane-wave PAW DFT on slabs in the DFT code, with no zero-point terms. A learned potential proposed the structures, r²SCAN+rVV10 converged them, and any other method is a single point on those. This sort of step missed our check against measurements. Against 4 measured apparent activation energies, of silanes with silica's OH and of water with Al–CH₃, with zero-point terms added, r²SCAN+rVV10 was off by 0.27 eV on average (31% of their mean size), and too low in 2. On the same structures the error was 0.26 eV (30%) in HSE06-D3(BJ), 0.28 eV (33%) in rev-vdW-DF2, 0.48 eV (56%) in RPBE. Of 5 differences over 0.3 eV between those cases, r²SCAN+rVV10 had the right sign in 3, and was off by 0.45 eV (55%) on average. One reference was measured in supercritical CO₂, and one is our slope through two measured rates. No barrier of a metal precursor, or on a nitride, was checked. As a rough test of energies, one molecule's ligand exchanges in r²SCAN+rVV10 released this share of a whole cycle's measured heat, which includes the film's condensation: 72% for Al₂O₃. RPBE has no dispersion term, so can put a state that dispersion binds, as it does a large adsorbed molecule, far too high. The methods' agreement is therefore also counted without it."], "members": [{"member": "Hf", "r²SCAN+rVV10": -1.96, "HSE06-D3(BJ)": -2.29, "rev-vdW-DF2": -1.62, "RPBE": -0.29, "ωB97M-V": -2.16}, {"member": "Si", "note": "Its own record lists a doubt. In RPBE another of its products lies lower. ", "r²SCAN+rVV10": -1.37, "HSE06-D3(BJ)": -1.78, "rev-vdW-DF2": -1.15, "RPBE": -0.18, "ωB97M-V": -1.47}, {"member": "Ti", "r²SCAN+rVV10": -1.94, "HSE06-D3(BJ)": -2.42, "rev-vdW-DF2": -1.63, "RPBE": -0.67, "ωB97M-V": -2.17}], "agreement": {"margin": 0.03, "all methods but RPBE": {"on_each_member's_sign": {"agree": 3, "disagree": 0}, "on_each_pair's_order": {"agree": 2, "disagree": 0, "too_close_to_tell": 1}}, "all methods": {"on_each_member's_sign": {"agree": 3, "disagree": 0}, "on_each_pair's_order": {"agree": 2, "disagree": 0, "too_close_to_tell": 1}}, "HSE06-D3(BJ) against r²SCAN+rVV10": {"on_each_member's_sign": {"agree": 3, "disagree": 0}, "on_each_pair's_order": {"agree": 2, "disagree": 0, "too_close_to_tell": 1}, "mean_difference": -0.407, "mean_absolute_difference_as_percent_of_the_mean_size": 23.1, "mean_absolute_difference_in_changes_between_members_as_percent_of_their_mean_size": 25.4}, "rev-vdW-DF2 against r²SCAN+rVV10": {"on_each_member's_sign": {"agree": 3, "disagree": 0}, "on_each_pair's_order": {"agree": 2, "disagree": 0, "too_close_to_tell": 1}, "mean_difference": 0.29, "mean_absolute_difference_as_percent_of_the_mean_size": 16.5, "mean_absolute_difference_in_changes_between_members_as_percent_of_their_mean_size": 20.3}, "ωB97M-V against r²SCAN+rVV10": {"on_each_member's_sign": {"agree": 3, "disagree": 0}, "on_each_pair's_order": {"agree": 2, "disagree": 0, "too_close_to_tell": 1}, "mean_difference": -0.177, "mean_absolute_difference_as_percent_of_the_mean_size": 10.1, "mean_absolute_difference_in_changes_between_members_as_percent_of_their_mean_size": 22.0}, "RPBE against r²SCAN+rVV10": {"on_each_member's_sign": {"agree": 3, "disagree": 0}, "on_each_pair's_order": {"agree": 2, "disagree": 0, "too_close_to_tell": 1}, "mean_difference": 1.38, "mean_absolute_difference_as_percent_of_the_mean_size": 78.4, "mean_absolute_difference_in_changes_between_members_as_percent_of_their_mean_size": 81.4}}}]}